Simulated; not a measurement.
{"formula": "Hf2FePtSb2", "space_group": "I-42d", "property": "dielectric response", "method": {"name": "r²SCAN perturbation theory, at 0 K", "program": "dft"}, "notes": ["In our tests on crystals that have gaps under 1.5 eV and no Pb or Bi, the electronic permittivity was up to 40% off.", "The indices and the reflectance, at normal incidence, hold well below the gap and above the vibrations, and the polarisability is by Clausius and Mossotti's relation. A single permittivity is a mean over directions, and the single index and the reflectance follow from the mean electronic permittivity. The principal indices are listed lowest first, and the birefringence is their spread.", "Tensors have x along a and y in the plane of a and b, and a Born tensor is that of the atom at its site's listed position, with a row for each direction of the field.", "The listed frequencies are harmonic, at Γ and transverse, with each degenerate set given once. Stability away from Γ wasn't calculated.", "The static permittivity is for a cell that keeps its shape, so it leaves out any part from a piezoelectric strain.", "The values leave out spin–orbit coupling.", "The remaining notes are on the crystal's structure and ground state.", "The gap in r²SCAN is typically 20 to 30% too narrow, by our tests."], "caution": "Some of these results are doubtful; see the notes after them.", "values": {"static_permittivity": 25.9, "electronic_permittivity": 17.1, "ionic_permittivity": 8.78, "refractive_index": 4.13, "principal_refractive_indices": [4.099, 4.147, 4.147], "birefringence": 0.048, "reflectance_below_the_gap": 0.372, "electronic_polarisability_Å3_per_formula_unit": 24.0, "static_permittivity_tensor": [[25.7, 0, 0], [0, 25.7, 0], [0, 0, 26.1]], "electronic_permittivity_tensor": [[17.2, 0, 0], [0, 17.2, 0], [0, 0, 16.8]], "born_charges_e": [{"site": "Hf", "mean": 2.94, "tensor": [[2.9, 0, 0], [0, 2.98, 0.73], [0, 0.76, 2.94]]}, {"site": "Fe", "mean": -6.61, "tensor": [[-6.65, 0.58, 0], [-0.58, -6.65, 0], [0, 0, -6.54]]}, {"site": "Pt", "mean": -3.59, "tensor": [[-3.55, -0.29, 0], [0.29, -3.55, 0], [0, 0, -3.66]]}, {"site": "Sb", "mean": 2.16, "tensor": [[2.24, 0, 0], [0, 2.09, 0.23], [0, 0.32, 2.17]]}], "infrared_active_frequencies_cm-1": [99, 104, 113, 126, 131, 146, 164, 167, 173, 192, 193, 231, 233, 255], "permittivity_that_each_adds": [0.41, 0.08, 0.04, 0.15, 1.04, 0.0, 0.18, 0.07, 0.05, 0.06, 0.05, 2.44, 1.47, 2.75], "other_optical_frequencies_cm-1": [89, 98, 103, 104, 121, 192, 197, 206, 206, 262], "highest_polar_longitudinal_frequency_cm-1": 293}, "structure": {"cell": {"a": 6.223, "c": 12.306}, "sites": [["Hf", "8d", 0.2409, 0.25, 0.125], ["Fe", "4a", 0, 0, 0], ["Pt", "4b", 0, 0, 0.5], ["Sb", "8d", 0.7705, 0.25, 0.125]], "relaxed_in": "r²SCAN", "starting_structure": "a calculated one from the Open Quantum Materials Database"}, "ground_state": {"method": "r²SCAN", "program": "dft", "energy_above_hull_meV_per_atom": 0, "magnetic_order": "none"}, "notes_on_the_results": {"notes": ["The k-mesh may be coarse for the vibrations. It wasn't refined further, since a small error in their forces would change the static permittivity by under 4%.", "The least direct gap is only 1.36 eV in r²SCAN, whose gaps are usually too narrow, so the electronic permittivity and the figures that grow with it may be too large. In our tests r²SCAN's ε∞ was 7% above measurement in GaAs, but 29% in Cu₂O, whose band edge has d states.", "Of the 8.78 that the ions add to the mean permittivity, 2.75 comes from the vibration at 255 cm⁻¹ (kinetic energy 91% Fe), 2.44 from that at 231 cm⁻¹ (85% Fe and 12% Sb) and 1.47 from that at 233 cm⁻¹ (91% Fe). The lowest vibration that adds 0.1 or more is at 99 cm⁻¹ (73% Hf and 24% Sb), and adds 0.41. The polar vibrations' mean frequency, weighted by what each adds and taken over inverse squares, is 187 cm⁻¹.", "The lowest optical vibration's kinetic energy is 68% Hf and 32% Sb, and the highest one's 96% Fe."], "on_the_method": {"known_error": "In our tests against measurements, in r²SCAN, electronic permittivities over 5, in transition metals' compounds, were typically 16% too high (12 crystals), and static ones from 20 to 40 were 16% off (20, mostly measured at room temperature)."}}, "run_times": {"this_property": ["r²SCAN DFPT Γ-point phonons, permittivity and Born charges with their ground state (12 atoms, 5×5×5 k-mesh, further k-points of its own for the field's response): 1.9 min on 16 vCPUs (Intel Xeon)."]}}